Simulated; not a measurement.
{"formula": "CuMg2(PO4)2", "space_group": "P-1", "property": "orbital make-up of the electronic states", "method": {"name": "r²SCAN+U (U = 3 eV on Cu), with Löwdin's projections of the states", "program": "our DFT code", "known_error": "In our tests on eleven compounds of Cr to Ni, VASP's U, which acts on other orbitals than our DFT code's, gave the d states 1 to 9 points more of the valence edge, in one made the lowest empty state another band's, and moved the d states' centre up by up to 0.4 eV and the anion's p down by up to 0.6 in the five where those were compared, while another choice of orbitals often changes a share by 10 to 60% of itself."}, "notes": ["Our DFT code projects the states on free atoms' orbitals, made orthogonal by Löwdin's method, and our own script averages over energy, so counts and shares are approximate.", "A shell's centre is the mean energy of the middle 80% of its filled states, over all its element's atoms, and its marks are the means around their 10% and 90% points. Its count includes its share of the bonds, so a formally empty shell has one too.", "What a shell has below the lowest energy that is counted, as in the 2s bands of N, O and F, is left out, so its count can be short.", "Energies are from the valence-band top, and states are counted down to −12 eV. A shell may have gaps between its marks, so its centre is a mean and needn't be a level. Weight in a distant band can pull a mark far out, and the centre too.", "The U lowers the filled states of the shell that it acts on and raises the empty ones, so these figures depend on its size.", "The shares of the highest filled and the lowest empty state are means over any states that are degenerate with them. Those within 0.3 eV can differ, since a flatter band nearby can outweigh that state.", "The rest of the states lies in shells that aren't named, such as most elements' outer s, or in no orbital, as between the atoms. Most metals' empty p shells aren't projected on, so their neighbours' counts and shares take in part of that weight.", "The remaining notes are on the crystal's structure and ground state.", "In our tests on ten oxides and oxychlorides of divalent Cu, the gap in r²SCAN with a U missed measured ones by 0.4 eV on average, and was from 1.0 too narrow to 0.4 too wide.", "r²SCAN+U can choose the wrong magnetic order, or give one to a crystal that really has none."], "caution": "The crystal's structure or ground state is in some doubt; see the notes after the results.", "values": {"filled_shells": {"Cu 3d": {"electrons_per_atom": 9.2, "centre_eV": -3.26, "lower_mark_eV": -5.5, "upper_mark_eV": -1.6}, "P 3p": {"electrons_per_atom": 1.0, "centre_eV": -5.14, "lower_mark_eV": -6.3, "upper_mark_eV": -2.6}, "O 2p": {"electrons_per_atom": 5.2, "centre_eV": -2.89, "lower_mark_eV": -6.4, "upper_mark_eV": -0.5}}, "shares_within_0.3_eV_of_the_valence_band_top_percent": {"O 2p": 89, "Cu 3d": 9, "the rest": 2}, "shares_within_0.3_eV_of_the_conduction_band_bottom_percent": {"Cu 3d": 68, "O 2p": 26, "P 3p": 1, "the rest": 6}, "shares_of_the_highest_filled_state_percent": {"O 2p": 86, "Cu 3d": 12, "the rest": 2}, "shares_of_the_lowest_empty_state_percent": {"Cu 3d": 69, "O 2p": 24, "P 3p": 1, "the rest": 6}, "other_spins_edge_below_the_valence_band_top_eV": 0.12, "other_spins_edge_above_the_conduction_band_bottom_eV": 2.94, "top_and_bottom_have_opposite_spins": true}, "structure": {"cell": {"a": 4.84, "b": 5.245, "c": 6.419, "alpha": 71.41, "beta": 86.88, "gamma": 68.52}, "sites": [["Cu", "1a", 0, 0, 0], ["Mg", "2i", 0.2851, 0.2458, 0.3084], ["P", "2i", 0.3603, 0.3544, 0.7748], ["O", "2i", 0.149, 0.6616, 0.6629], ["O", "2i", 0.2381, 0.2236, -0.0039], ["O", "2i", 0.3313, 0.6399, 0.1731], ["O", "2i", 0.3982, 0.1591, 0.6317]], "relaxed_in": "r²SCAN+U (U = 3 eV on Cu)", "starting_structure": "a calculated one from the Open Quantum Materials Database"}, "ground_state": {"method": "r²SCAN+U", "program": "our DFT code", "energy_above_hull_meV_per_atom": 0, "magnetic_order": "ferromagnetic", "kind_of_order_is_decided_in_this_method": false}, "notes_on_the_results": {"notes": ["The remaining notes are on the crystal's structure and ground state.", "The magnetic order is undecided, since the lowest states are too close to rank with confidence.", "The gap depends on the order: in r²SCAN+U and on the same k-points, another state, with opposed spins and no net moment, has a gap that is 0.08 eV wider.", "The electrons with a U may settle in several states, and this is the lowest that a search found in this cell."]}, "run_times": {"this_property": ["Our DFT code, r²SCAN+U single point with density of states (13 atoms, 144 k-points, 1,404-point k-mesh for the density of states, spin-polarised): 76 s on 16 vCPUs (AMD EPYC)."]}}